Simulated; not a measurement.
{"fragment": "HI", "formula": "HI", "covered_by": "CH2CHCH2*, 3 in the cell, or 2.7 a nm²", "face": "Mo(110)", "about": "Part of a network of reactions for the thermal atomic layer deposition of Mo on itself. The slab was cut from the crystal at rev-vdW-DF2's lattice (a = 3.149 Å), and is 6.7 Å thick, with its lowest 50% of atoms held. In rev-vdW-DF2's tests of this slab with Cl, CO and an adatom, a finer k-mesh than the energies' moved an energy of adsorption by up to 0.03 eV (1.5%), a wider cell (where the site was the same) by 0.02 eV (0.8%), and more held layers by 0.02 eV (0.9%), where the percentages are of those energies' mean size. ", "method": "Plane-wave PAW DFT in our DFT code. rev-vdW-DF2 made the structures and vibrations, from starts that learned potentials proposed, and r²SCAN+rVV10, optB88-vdW and RPBE are single points on those structures. optB88-vdW is close kin to rev-vdW-DF2, so their agreement shows little. RPBE has no dispersion, so it binds large fragments too weakly, to the slab and to each other. A star marks what is adsorbed. Energies are electronic, with no zero-point energy unless they say so. PET-MAD ran with D3 dispersion. The slab is Mo64, with its lowest 32 atoms held, in a cell of 1.12 nm² by 22.5 Å, with a dipole correction. Its k-mesh is 2×2 shifted for structures and 3×3 for energies, which are extrapolated from a Gaussian smearing of 0.2 eV. Each energy had a search for lower electronic states. rev-vdW-DF2's also tested for a magnet, and the other methods have spin only where it found one. In a bond or a structure the slab's atoms are marked (s) and the layer's (l), and z is from the slab's highest atom under the layer alone. Atoms count as bonded within 1.22 times the sum of their covalent radii plus 0.1 Å, and hollows of different stacking aren't told apart. Wavenumbers are with the slab held still, so by the reduced mass the stretch of a bond to one of its atoms is too low, by up to about half where that atom is much the lighter. The layer is held still too, so the stretch of a heavy atom's bond to one of its light atoms can be several times too low. The layer's copies are spectators, and whatever the equation names is added to them. Every structure has that same count, which stay whole on the slab but are arranged anew, and its energy is taken against the layer alone, as its own search arranged it, which needn't be the lowest way. What is added can squeeze the spectators into the rest of a small cell, which can cost more than on a wide face at this coverage. Only a metal atom that is added, bare or in a complex, may bond to spectators, and not if one of its ligands is their like. Any other bond to one counts as another species, and so as another step. Whether such a layer would form, or last at a process's temperature, isn't tested here.", "the_layer_alone_in_rev-vdW-DF2": {"copies_by_their_bonds": {"C to 1 Mo; C to 2 Mo; C to 3 Mo; H to 1 Mo (×2)": 2, "C to 1 Mo; C to 3 Mo (×2); H to 1 Mo (×2)": 1}}, "known_errors": ["Against 9 binding energies of H, O and small molecules on Ru, Rh and Ir, derived from measurements, the mean absolute error was 0.33 eV (29% of the mean size) in rev-vdW-DF2, 0.49 (43%) in r²SCAN+rVV10, 0.33 (29%) in optB88-vdW and 0.29 (25%) in RPBE. In rev-vdW-DF2, all of them were too strong. RPBE's error is mostly that of NH₃ and two alkanes, which it binds too weakly or not at all. In rev-vdW-DF2, 7 differences between them of over 0.2 eV (0.61 on average) were 25% off, and 100% had the right sign. So rev-vdW-DF2 missed our pass mark (0.2 eV and 25%, with differences under 50% off and 85% right in sign). Trends between faces are barely tested. No measured case had a halogen, a precursor or a large ligand, or was on Mo or a compound.", "That check is of clean faces. Among spectators only two values were checked, water's binding among O on Ru and CO's barrier to burning among O on Rh (with 0.44 of a layer, against the measured 0.5), and the mean absolute error was 0.18 eV (20% of the mean size) in rev-vdW-DF2, 0.33 (37%) in r²SCAN+rVV10, 0.18 (21%) in optB88-vdW and 0.27 (30%) in RPBE. These are too few for a pass.", "A lower arrangement may exist. A fragment that is no step's reactant has seldom had such a start.", "Of 161 random states and tops on covered faces, a search twice as long from another seed found one lower by over 0.1 eV for 29 (18%), by 1.12 eV at most, and only a higher one for 25. It found one for 1 of the 2 that had none.", "In 14 random cases with no spin in the narrower cells, VASP's r²SCAN+rVV10 gave the saddles' heights over their two ends within 0.008 eV of this program's on average (1.0% of their mean size), and 0.04 eV at worst."], "search": "The learned potential PET-MAD relaxed 72 starts, and then 32 changes to the lowest. Some were set aside, as it broke up (20 starts). Another learned potential relaxed the lowest again. DFT relaxed 5 of the proposed structures.", "reaction": "HI(g) → HI*", "its_energy_eV": {"covered": {"rev-vdW-DF2": -0.81, "r²SCAN+rVV10": -0.87, "optB88-vdW": -0.81, "RPBE": -0.06, "range": "0.81 eV, 127% of their mean size (0.06 eV without RPBE)", "signs": "agree"}, "clean": {"rev-vdW-DF2": -0.91, "r²SCAN+rVV10": -1.01, "optB88-vdW": -0.89, "RPBE": -0.32}}, "rise_from_the_clean_face_eV": {"rev-vdW-DF2": 0.11, "r²SCAN+rVV10": 0.13, "optB88-vdW": 0.08, "RPBE": 0.26, "range": "0.18 eV, 124% of their mean size (0.05 eV without RPBE)", "signs": "agree"}, "in_rev-vdW-DF2": {"bonded": "I to 3 Mo", "bonded_on_the_clean_face": "I to 2 Mo", "bonds_to_the_slab_Å": {"I1–Mo(s)": [2.8, 2.87, 3.28]}, "own_bonds_Å": {"I1–H2": 1.82}, "bader_charge_e": -0.27, "bader_charges_e": {"I1": -0.09, "H2": -0.19}, "work_function_eV": {"the_layer_alone": 3.64, "with_it": 3.67}, "wavenumbers_cm-1": "53 71 104 296 450 1176", "to_the_nearest_spectators_Å": ["I1–H(l) 2.91", "I1–H(l) 3.07", "I1–H(l) 3.29"], "structure_Å": "I1 0.00 0.00 2.33; H2 1.36 0.48 3.45; Mo(s) -1.88 -1.07 -0.14; Mo(s) 0.90 -1.07 -0.09; Mo(s) -0.10 1.54 -0.09; H(l) 0.53 2.86 2.45; H(l) -2.26 -2.07 2.29; H(l) 3.04 1.25 2.07"}, "doubts": ["Some of these results are doubtful; see the notes after them."], "notes_on_the_results": {"doubts": ["In rev-vdW-DF2 1 of 5 starts of HI* on the clean face didn't stay as they were. The lowest of those became H* + I*, 2.49 eV below the given state, which may be short-lived."]}, "run_times": ["a search for a fragment's layers with the learned potential PET-MAD (128 atoms): 2,305 s on 16 vCPUs (AMD EPYC).", "anneals by molecular dynamics, and relaxations with a learned potential, and not DFT (88 atoms): 115 s on one shared H100.", "relaxations with a learned potential, and not DFT, 2 runs (88 to 90 atoms): 1 s each on one shared H100.", "rev-vdW-DF2 relaxation of a slab in our DFT code, 9 runs (88 to 90 atoms): 65 to 163 s each on 16 vCPUs (AMD EPYC, Intel Xeon).", "rev-vdW-DF2 single point on a slab in our DFT code, with a search for lower electronic states, 4 runs (88 to 90 atoms): 32 to 277 s each on 16 vCPUs (AMD EPYC).", "a search for a fragment's poses with the learned potential PET-MAD (66 atoms): 102 s on 16 vCPUs (AMD EPYC).", "a search for a fragment's poses among spectators with the learned potential PET-MAD (90 atoms): 225 s on 16 vCPUs (Intel Xeon).", "r²SCAN+rVV10 single point on a slab in our DFT code, with a search for lower electronic states, 2 runs (88 to 90 atoms): 117 to 204 s each on 16 vCPUs (AMD EPYC, Intel Xeon).", "optB88-vdW single point on a slab in our DFT code, with a search for lower electronic states, 2 runs (88 to 90 atoms): 44 to 45 s each on 16 vCPUs (AMD EPYC).", "RPBE single point on a slab in our DFT code, with a search for lower electronic states, 2 runs (88 to 90 atoms): 41 to 47 s each on 16 vCPUs (AMD EPYC).", "rev-vdW-DF2 force constants of an adsorbate by finite differences in our DFT code (90 atoms): 436 s on 16 vCPUs (Intel Xeon)."]}